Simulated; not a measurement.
{"formula": "Ba2SrO3", "space_group": "Immm", "property": "surface energy and band edges", "of": {"face": "(0 0 1)", "termination": "Ba, with O at 0.13 Å beneath it as cut"}, "method": {"name": "r²SCAN on a slab, with HSE06 for the band edges that are marked so", "program": "dft", "known_error": "In our tests on ten faces, ionisation energies were on average 0.4 eV off in HSE06 and 0.8 in r²SCAN, and up to 1.1 and 1.7 too low (MgO), and seven faces' affinities 0.3 and 0.4 eV off on average, and up to 0.9 and 1.2; the surface energy is untested."}, "notes": ["The band edges are the crystal's own, and leave out the face's states in the gap.", "The cut breaks 19.4 Ba–O (2.83 Å) bonds per nm², for the two new faces together.", "The slab is bare and stoichiometric. A learned potential (PET-OMat) chose its cut and starting positions, from which r²SCAN relaxed it, with its middle held. A reconstruction may have been missed.", "The remaining notes are on the crystal's structure and ground state.", "The gap in r²SCAN is typically 20 to 30% too narrow, by our tests."], "structure": {"cell": {"a": 3.813, "b": 5.417, "c": 11.556}, "sites": [["Ba", "4i", 0, 0, 0.3346], ["Sr", "2a", 0, 0, 0], ["O", "2d", 0.5, 0, 0.5], ["O", "4j", 0.5, 0, 0.154]], "relaxed_in": "r²SCAN", "starting_structure": "a calculated one from the Alexandria database", "slab": {"atoms": 24, "thickness_A": 23.1, "surface_cell": {"a": 3.81, "b": 5.42, "gamma": 90.0}}}, "values": {"surface_energy_J_per_m2": 0.79, "ionisation_energy_eV": 2.97, "electron_affinity_eV": 0.4, "ionisation_energy_hse06_eV": 3.55, "electron_affinity_hse06_eV": 0.01, "filled_surface_states_above_valence_top_eV": 0.21, "tensile_surface_stress_averaged_over_directions_N_per_m": 1.2, "outer_atoms_move_out_from_slab_middle_A": {"Ba": -0.05}}, "ground_state": {"method": "r²SCAN", "program": "dft", "energy_above_hull_meV_per_atom": 21, "magnetic_order": "none"}, "notes_on_the_results": {"notes": ["Another cut of this face gives 0.82 J/m²."]}, "run_times": {"this_property": ["The learned potential PET-OMat, first guess at the structure, which DFT may not use (6 atoms): 8 s on 4 vCPUs (AMD EPYC).", "The learned potential PET-OMat, screening and relaxations of candidate slabs, 3 runs (at most 128 atoms): from 41 s (1 face) to 3.2 min (14 faces) on 16 vCPUs, summing to 4.6 min.", "r²SCAN relaxation in a fixed cell, 7 runs (cell with vacuum): from 14 s (24 atoms, 15 k-points, 5 steps) to 27 s (42 atoms, 9 k-points, 4 steps) on 16 vCPUs, summing to 2.1 min.", "r²SCAN relaxation in a fixed cell (18 atoms, 15 k-points, cell with vacuum, 5 steps): 21 s on 4 vCPUs (AMD EPYC).", "r²SCAN single point, 5 runs (cell with vacuum): from 17 s (30 atoms, 16 k-points) to 25 s (48 atoms, 12 k-points) on 16 vCPUs (AMD EPYC), summing to 1.7 min.", "r²SCAN single point, 11 runs: from 6 s (6 atoms, 144 k-points) to 29 s (24 atoms, 16 k-points, cell with vacuum) on 4 vCPUs (AMD EPYC), summing to 2.9 min.", "r²SCAN single point with band energies, 4 runs (cell with vacuum): from 25 s (24 atoms, 24 k-points, bands at 33 k-points) to 61 s (48 atoms, 12 k-points, bands at 22 k-points) on 16 vCPUs (AMD EPYC), summing to 2.6 min.", "r²SCAN single point with band energies (6 atoms, 72 k-points, bands at 1 k-point): 7 s on 4 vCPUs (AMD EPYC).", "HSE06 single point (6 atoms, 72 k-points): 8 s on 16 vCPUs (AMD EPYC).", "HSE06 single point, 4 runs (cell with vacuum): from 83 s (18 atoms, 12 k-points) to 8.6 min (36 atoms, 6 k-points) on 16 vCPUs (AMD EPYC), summing to 21 min.", "Together these used 8.9 vCPU-hours.", "These runs were for 4 cuts of its faces together."]}}